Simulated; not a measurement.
{"formula": "CaNiPd", "space_group": "Imma", "property": "electric field gradients and quadrupole couplings", "method": {"name": "r²SCAN", "program": "our DFT code", "known_error": "In our tests on 74 crystals, none a known magnet or with a U, 83 quadrupole couplings lay typically 10% from the measured ones, but small ones can be far off, and in four salts with nearly degenerate d orbitals Fe's Mössbauer splittings were mostly 1.6 to 3 times too large."}, "notes": ["The gradients are for atoms at rest. Vzz is the tensor's principal value of largest size. A coupling is the size of eQVzz/h, for the isotope's tabulated quadrupole moment Q (Stone, IAEA, INDC(NDS)-0833, 2021).", "The gradient at Pd is what is left of large parts that cancel. In our repeats of gradients over 0.3 × 10²¹ V/m² that passed our other checks, our DFT code's and VASP's sizes differed by over a quarter at 3 of 36 sites of Pd and 12 of 55 of Pt.", "The gradient at Ni is less sure than the known error says. In our repeats of gradients over 0.3 × 10²¹ V/m² that passed our other checks, our DFT code's and VASP's sizes differed by over a quarter at 17 of 48 sites of Ni and 12 of 44 of Ir, against 4% of all others.", "The gradients are those of the magnetic state, whose order, uneven filling of the orbitals or slight distortion can give a site a gradient or an asymmetry that the structure's symmetry forbids. Where it makes a site's atoms differ, the largest is given. An NQR line leaves out the hyperfine field of that order, which would split it."], "caution": "Some of these results are doubtful; see the notes after them.", "values": {"sites": {"Ca": {"Vzz_1e21_V_per_m2": -0.24, "asymmetry": 0.79, "Vzz_axis": "along a", "isotope": "43Ca", "quadrupole_coupling_size_MHz": 0.235, "highest_NQR_line_MHz": 0.047}, "Ni": {"Vzz_1e21_V_per_m2": 2.26, "asymmetry": 0.62, "isotope": "61Ni", "quadrupole_coupling_size_MHz": 8.85, "highest_NQR_line_MHz": 4.7}, "Pd": {"Vzz_1e21_V_per_m2": -12.4, "asymmetry": 0.34, "isotope": "105Pd", "quadrupole_coupling_size_MHz": 197, "highest_NQR_line_MHz": 57.9}}}, "structure": {"cell": {"a": 5.057, "b": 5.456, "c": 7.344}, "sites": [["Ca", "4e", 0, 0.25, 0.6197], ["Ni", "4c", 0.25, 0.25, 0.25], ["Pd", "4a", 0, 0, 0]], "relaxed_in": "r²SCAN", "starting_structure": "a calculated one from the Alexandria database"}, "ground_state": {"method": "r²SCAN", "program": "our DFT code", "energy_above_hull_meV_per_atom": 21, "magnetic_order": "ferromagnetic", "kind_of_order_is_decided_in_this_method": false}, "notes_on_the_results": {"notes": ["At Ni and Pd, a coarser mesh of k-points may change the gradient by up to a quarter, or by 0.04 × 10²¹ V/m² where it is small.", "The remaining notes are on the crystal's structure and ground state.", "The magnetic order is undecided, since the lowest states are too close to rank with confidence. DFT often gives a metal weak moments that the real one lacks, so this one's may not be real."]}, "run_times": {"this_property": ["Our DFT code, r²SCAN single point with electric field gradients, 2 runs (6 atoms, spin-polarised): 41 s (1,728 k-points) and 95 s (16×16×16 k-mesh) on 16 vCPUs (AMD EPYC)."]}}